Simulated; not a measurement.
{"formula": "In2O3", "crystal": "In2O3", "space_group": "Ia-3", "property": "how much a point defect lowers the lattice thermal conductivity", "of": {"defect": "Cr on In's site", "site": "24d (0.2838, 0, 0.25)", "charge": 0, "unpaired_electrons": 3, "guest's_distance_from_that_site_in_r²SCAN_Å": 0.03, "masses_amu": {"Cr": 52.0, "In": 114.8}, "1e20_per_cm3_as_percent_of_the_atoms": 0.13}, "series": ["Defects on In's site in In2O3, at a charge of 0, as scatterers of heat", "Cr on In's site in In2O3, at each charge, as a scatterer of heat", "Cr on In's site in different crystals, at a charge of 0, as a scatterer of heat"], "method": {"programs": "VASP 6.6.1 for the forces, phono3py 4.13 for three-phonon scattering and the Boltzmann equation, FourPhonon 1.3 for four-phonon scattering, and our own scripts for the sum over the three lowest branches, isotope scattering (by Tamura's formula), relaxations, force constants and T-matrix", "steps": ["The defect's spin and starting structure were taken from a separate search of ours in VASP, among several structures.", "It was relaxed in r²SCAN in supercells of 80 and 160 sites, and from r²SCAN's structure in HSE06 and in PBEsol in 80, each at that method's own lattice constants, with its spin held. Its distances and stretching constants are given for the large supercell in r²SCAN, and for the small one in the other two. ", "In each of those, force constants were calculated for the guest and its first neighbours, and for any far-moved or spin-bearing atoms and their neighbours, by moves of ±0.02 Å, with symmetry used for equivalent atoms. In r²SCAN's small supercell that was done for the nearest 13 atoms, out to about the second neighbours, and every method takes the outer ones' part from there. HSE06 and PBEsol take the change from the small supercell to the large one from r²SCAN. Further out, to about 9 Å, the change in the force constants comes from the defect's strain and the pure crystal's third-order constants.", "Each phonon's rate of scattering is the T-matrix's, which holds to all orders for one defect in an endless crystal (after Mingo and others, 2010). It's averaged over the defect's orientations, multiplied by the concentration, and added to the phonon's other rates. A rate that is given for a frequency is a weighted mean over the phonons within about 12% of it, each scaled to it as the fourth power (or within about 20% and as the square, for the pure crystal's). So near a sharp resonance it can be far from the rate at that very frequency. Mass and bonds interfere, so their separate parts don't add up to the whole. A resonance here is a frequency at which one scattering channel's phase shift rises through an odd multiple of π/2, where that channel scatters as strongly as it can. It may be sharp or very broad, and is counted only if the shift goes on by at least 0.1π before it falls back. The shifts are found with the crystal's spectrum smoothed over about 0.2% of its highest frequency, so a resonance that needs a sharper feature of that spectrum, such as a flat band's edge, isn't counted. In 200 tests on coarser grids of frequencies and wavevectors, 96% gave the same result within 3%. In the others the lowest resonance moved by up to 60%, or was found on only one grid.", "The pure crystal was relaxed in each method, at 0 K and with no thermal expansion. HSE06's was relaxed in r²SCAN with the hybrid's change in the forces and stress added, as found in a supercell of 80 atoms.", "Its harmonic force constants come from moving each atom by ±0.02 Å, in r²SCAN in a supercell of 160 atoms. HSE06's and PBEsol's are those, plus the method's own difference from r²SCAN in 80 atoms. Each supercell has one k-point, away from Γ, and a cutoff of 420 eV. The dipoles' long-range part has VASP's Born charges in PBEsol, and the electronic permittivity in r²SCAN from our DFT code. It's multiplied by 1.06 in HSE06 and 0.88 in PBEsol, as fitted to their distant force constants.", "Its third- and fourth-order constants were fitted to the forces in small, randomly shaken supercells, in r²SCAN and in PBEsol. HSE06 has no fit of its own. It takes r²SCAN's, with the third order multiplied by 1.03, the ratio of the two methods' cubic forces in one shaken supercell.", "The conductivity is the lattice's alone, with three-phonon, four-phonon and natural isotope scattering, and is a mean over directions unless one is named. Relaxation times were summed over a mesh of 343 wavevectors, except in the three lowest branches, which our own script summed over 6,000 distinct ones that crowd towards Γ. There the three- and four-phonon rates are interpolated, with the three-phonon ones near Γ calculated on meshes two and four times as fine. For longer waves than were calculated, both are taken to fall as the square of the frequency. What the full solution of the Boltzmann equation adds to the relaxation times' result was taken from a mesh of 125 wavevectors, and the tunnelling between branches was added."], "known_error": "This method missed our pass mark against measurements at 300 K. For 11 impurities that give few free carriers, r²SCAN's added thermal resistivity is typically off by a factor of 1.6, either way, where the mark was 1.5. The worst three are off by 2.5 to 3, and the conductivity itself typically by 22%. Of 21 pairs of their samples that differ clearly, 15 are in the right order. A twelfth impurity gave no result. No oxide is in that check. The change in the force constants is cut off beyond the nearest atoms, in every method alike. Against r²SCAN's own forces for a frozen sound wave, on ten dopants, that put the bonds' part of the scattering off by about 10% in the middle of the acoustic band, and by a typical factor of 1.5 (2.7 at worst) at the lowest frequencies tested, either way. Against published calculations of 12 defects, r²SCAN's added resistivity is within 40% for nine. For three shallow dopants it's about two to four times smaller than theirs, which we haven't explained."}, "results": {"r²SCAN": {"mean_conductivity_at_300_K_W_per_m_K": {"pure": 12.9, "1e17 per cm³": 12.9, "1e18 per cm³": 12.9, "1e19 per cm³": 12.8, "1e20 per cm³": 12.3, "1e21 per cm³": 9.69}, "defects_per_cm3_that_lower_it_by": {"a tenth": 2.6e+20, "half": "over 1e21"}, "with_1e20_defects_per_cm3": {"fall_at_300_K_percent": 4.5, "added_thermal_resistivity_at_300_K_m_K_per_kW": 3.7, "conductivity_at_300_K_with_part_of_the_scattering_W_per_m_K": {"the change of mass alone": 12.5, "the change of the bonds alone": 12.6}, "other_conductivities_W_per_m_K": {"at 200 K": {"pure": 22.4, "with_defects": 20.6}, "at 400 K": {"pure": 9.29, "with_defects": 9.0}, "at 600 K": {"pure": 6.12, "with_defects": 6.01}, "with boundaries that limit free paths to 20 nm, at 300 K": {"pure": 3.85, "with_defects": 3.67}, "with boundaries that limit free paths to 100 nm, at 300 K": {"pure": 6.41, "with_defects": 6.06}, "with boundaries that limit free paths to 1000 nm, at 300 K": {"pure": 10.1, "with_defects": 9.63}}, "below_which_half_of_the_heat_is_carried_by_relaxation_times_at_300_K": {"frequency_THz": {"pure": 1.6}, "free_path_nm": {"pure": 140}}, "mean_scattering_rates_of_phonons_at_300_K_per_ns": {"0.5 THz": {"by_the_defects": 0.0083, "by_their_mass_alone": 0.0046, "by_their_bonds_alone": 0.0037, "in_the_pure_crystal": 4.0}, "1 THz": {"by_the_defects": 0.13, "by_their_mass_alone": 0.07, "by_their_bonds_alone": 0.063, "in_the_pure_crystal": 14}, "1.5 THz": {"by_the_defects": 0.67, "by_their_mass_alone": 0.35, "by_their_bonds_alone": 0.36, "in_the_pure_crystal": 30}, "2 THz": {"by_the_defects": 2.3, "by_their_mass_alone": 1.1, "by_their_bonds_alone": 1.4, "in_the_pure_crystal": 52}, "3 THz": {"by_the_defects": 15, "by_their_mass_alone": 5.9, "by_their_bonds_alone": 9.5, "in_the_pure_crystal": 110}, "4 THz": {"by_the_defects": 37, "by_their_mass_alone": 23, "by_their_bonds_alone": 17, "in_the_pure_crystal": 190}}}, "lowest_resonance": {"frequency_THz": 4.6}, "the_guest's_neighbours": [{"to": "2 O", "distance_Å": 2.03, "stretching_constant_eV_per_Å2": 3.3}, {"to": "2 O", "distance_Å": 2.07, "stretching_constant_eV_per_Å2": 2.2}, {"to": "2 O", "distance_Å": 2.08, "stretching_constant_eV_per_Å2": 1.4}], "In's_neighbours_in_the_pure_crystal": [{"to": "2 O", "distance_Å": 2.14, "stretching_constant_eV_per_Å2": 6.1}, {"to": "2 O", "distance_Å": 2.21, "stretching_constant_eV_per_Å2": 3.6}, {"to": "2 O", "distance_Å": 2.23, "stretching_constant_eV_per_Å2": 3.3}], "principal_stiffnesses_against_moving_that_atom_alone_eV_per_Å2": {"Cr": [14.1, 17.1, 18.3], "In in the pure crystal": [12.9, 16.6, 19.3]}}, "HSE06": {"mean_conductivity_at_300_K_W_per_m_K": {"pure": 12.3, "1e17 per cm³": 12.3, "1e18 per cm³": 12.3, "1e19 per cm³": 12.2, "1e20 per cm³": 11.8, "1e21 per cm³": 9.52}, "defects_per_cm3_that_lower_it_by": {"a tenth": 3.1e+20, "half": "over 1e21"}, "with_1e20_defects_per_cm3": {"fall_at_300_K_percent": 3.9, "added_thermal_resistivity_at_300_K_m_K_per_kW": 3.3, "conductivity_at_300_K_with_part_of_the_scattering_W_per_m_K": {"the change of mass alone": 12.0, "the change of the bonds alone": 12.0}, "other_conductivities_W_per_m_K": {"at 200 K": {"pure": 21.1, "with_defects": 19.7}, "at 400 K": {"pure": 8.93, "with_defects": 8.69}, "at 600 K": {"pure": 5.99, "with_defects": 5.89}, "with boundaries that limit free paths to 20 nm, at 300 K": {"pure": 3.85, "with_defects": 3.69}, "with boundaries that limit free paths to 100 nm, at 300 K": {"pure": 6.29, "with_defects": 5.99}, "with boundaries that limit free paths to 1000 nm, at 300 K": {"pure": 9.77, "with_defects": 9.34}}, "below_which_half_of_the_heat_is_carried_by_relaxation_times_at_300_K": {"frequency_THz": {"pure": 1.6}, "free_path_nm": {"pure": 130}}, "mean_scattering_rates_of_phonons_at_300_K_per_ns": {"0.5 THz": {"by_the_defects": 0.0076, "by_their_mass_alone": 0.0043, "by_their_bonds_alone": 0.0033, "in_the_pure_crystal": 4.2}, "1 THz": {"by_the_defects": 0.12, "by_their_mass_alone": 0.066, "by_their_bonds_alone": 0.056, "in_the_pure_crystal": 14}, "1.5 THz": {"by_the_defects": 0.61, "by_their_mass_alone": 0.33, "by_their_bonds_alone": 0.31, "in_the_pure_crystal": 32}, "2 THz": {"by_the_defects": 2.0, "by_their_mass_alone": 1.0, "by_their_bonds_alone": 1.2, "in_the_pure_crystal": 55}, "3 THz": {"by_the_defects": 15, "by_their_mass_alone": 5.8, "by_their_bonds_alone": 9.1, "in_the_pure_crystal": 120}, "4 THz": {"by_the_defects": 37, "by_their_mass_alone": 23, "by_their_bonds_alone": 16, "in_the_pure_crystal": 210}}}, "lowest_resonance": {"frequency_THz": 4.7}, "the_guest's_neighbours": [{"to": "2 O", "distance_Å": 2.02, "stretching_constant_eV_per_Å2": 3.1}, {"to": "2 O", "distance_Å": 2.07, "stretching_constant_eV_per_Å2": 2.0}, {"to": "2 O", "distance_Å": 2.09, "stretching_constant_eV_per_Å2": 0.8}], "In's_neighbours_in_the_pure_crystal": [{"to": "2 O", "distance_Å": 2.13, "stretching_constant_eV_per_Å2": 5.9}, {"to": "2 O", "distance_Å": 2.21, "stretching_constant_eV_per_Å2": 3.4}, {"to": "2 O", "distance_Å": 2.22, "stretching_constant_eV_per_Å2": 3.3}], "principal_stiffnesses_against_moving_that_atom_alone_eV_per_Å2": {"Cr": [13.9, 17.1, 18.5], "In in the pure crystal": [12.9, 16.7, 19.6]}}, "PBEsol": {"mean_conductivity_at_300_K_W_per_m_K": {"pure": 12.2, "1e17 per cm³": 12.2, "1e18 per cm³": 12.2, "1e19 per cm³": 12.1, "1e20 per cm³": 11.6, "1e21 per cm³": 9.15}, "defects_per_cm3_that_lower_it_by": {"a tenth": 2.5e+20, "half": "over 1e21"}, "with_1e20_defects_per_cm3": {"fall_at_300_K_percent": 4.6, "added_thermal_resistivity_at_300_K_m_K_per_kW": 4.0, "conductivity_at_300_K_with_part_of_the_scattering_W_per_m_K": {"the change of mass alone": 11.9, "the change of the bonds alone": 11.9}, "other_conductivities_W_per_m_K": {"at 200 K": {"pure": 21.1, "with_defects": 19.5}, "at 400 K": {"pure": 8.81, "with_defects": 8.52}, "at 600 K": {"pure": 5.85, "with_defects": 5.74}, "with boundaries that limit free paths to 20 nm, at 300 K": {"pure": 3.67, "with_defects": 3.48}, "with boundaries that limit free paths to 100 nm, at 300 K": {"pure": 6.1, "with_defects": 5.75}, "with boundaries that limit free paths to 1000 nm, at 300 K": {"pure": 9.62, "with_defects": 9.11}}, "below_which_half_of_the_heat_is_carried_by_relaxation_times_at_300_K": {"frequency_THz": {"pure": 1.5}, "free_path_nm": {"pure": 130}}, "mean_scattering_rates_of_phonons_at_300_K_per_ns": {"0.5 THz": {"by_the_defects": 0.0087, "by_their_mass_alone": 0.005, "by_their_bonds_alone": 0.0037, "in_the_pure_crystal": 4.2}, "1 THz": {"by_the_defects": 0.14, "by_their_mass_alone": 0.077, "by_their_bonds_alone": 0.068, "in_the_pure_crystal": 14}, "1.5 THz": {"by_the_defects": 0.74, "by_their_mass_alone": 0.38, "by_their_bonds_alone": 0.4, "in_the_pure_crystal": 31}, "2 THz": {"by_the_defects": 2.7, "by_their_mass_alone": 1.2, "by_their_bonds_alone": 1.7, "in_the_pure_crystal": 56}, "3 THz": {"by_the_defects": 17, "by_their_mass_alone": 6.3, "by_their_bonds_alone": 12, "in_the_pure_crystal": 120}, "4 THz": {"by_the_defects": 38, "by_their_mass_alone": 23, "by_their_bonds_alone": 17, "in_the_pure_crystal": 190}}}, "lowest_resonance": {"frequency_THz": 4.6}, "the_guest's_neighbours": [{"to": "2 O", "distance_Å": 2.02, "stretching_constant_eV_per_Å2": 3.0}, {"to": "2 O", "distance_Å": 2.05, "stretching_constant_eV_per_Å2": 2.4}, {"to": "2 O", "distance_Å": 2.06, "stretching_constant_eV_per_Å2": 1.1}], "In's_neighbours_in_the_pure_crystal": [{"to": "2 O", "distance_Å": 2.14, "stretching_constant_eV_per_Å2": 5.8}, {"to": "2 O", "distance_Å": 2.21, "stretching_constant_eV_per_Å2": 3.5}, {"to": "2 O", "distance_Å": 2.23, "stretching_constant_eV_per_Å2": 3.3}], "principal_stiffnesses_against_moving_that_atom_alone_eV_per_Å2": {"Cr": [12.9, 16.1, 17.7], "In in the pure crystal": [12.3, 15.7, 18.3]}}}, "agreement": "At 300 K, 1e20 of these defects per cm³ lower the mean conductivity by 4.5% in r²SCAN, 3.9% in HSE06 and 4.6% in PBEsol. So the methods roughly agree on the added resistivity, whose largest value is 1.21 times the smallest. Beside that of the In that it replaces, the guest's mean stiffness is 1% higher in r²SCAN, 1% higher in HSE06 and 1% higher in PBEsol. In every method the changes of mass and of the bonds scatter about equally. The lowest resonance is at 4.6 THz in r²SCAN, 4.7 THz in HSE06 and 4.6 THz in PBEsol.", "structure": {"host": {"cell_in_Å": {"r²SCAN": {"a": 10.176}, "HSE06": {"a": 10.151}, "PBEsol": {"a": 10.17}}, "sites_in_r²SCAN": [["In", "8a", 0.0, 0.0, 0.0], ["In", "24d", 0.2838, 0.0, 0.25], ["O", "48e", 0.0954, 0.1402, 0.6321]], "starting_structure": "a measured one from the Crystallography Open Database"}, "the_guest's_place_in_r²SCAN_as_fractions_of_the_cell": [0.287, 0.0, 0.25], "nearby_atoms_in_r²SCAN_in_Å_from_the_guest_with_x_along_a_and_y_in_the_plane_of_a_and_b": [["Cr", 0.0, 0.0, 0.0], ["O", -1.47, 0.92, 1.04], ["O", -1.47, -0.92, -1.04], ["O", 0.62, 1.3, -1.5], ["O", 1.17, -1.3, -1.11], ["O", 1.17, 1.3, 1.12], ["O", 0.62, -1.3, 1.5], ["In", 2.14, 0.03, -2.53], ["In", 2.14, -0.03, 2.53], ["In", 2.14, 2.52, -0.34], ["In", 2.14, -2.52, 0.34], ["In", -0.36, 2.16, 2.5], ["In", -0.36, -2.16, -2.5]]}, "notes": {"on all the methods": ["These values are for this defect alone, spread at random, with no clusters or precipitates. The higher concentrations may be far more than the crystal can dissolve.", "Scattering by the defect's spin, or by its hopping between equivalent distortions, is left out.", "Spin–orbit coupling is left out.", "In r²SCAN, the added resistivity at 1e20 per cm³ changes by 2.9% without the finest mesh of wavevectors, by relaxation times, and by 2.9% if the second neighbours' own force constants come from the strain alone.", "The pure crystal's own force constants and scattering rates were calculated once beforehand, in 3,267 core-hours, which the runs below leave out."], "on PBEsol": ["Its highest filled level lies only 0.36 eV below the lowest empty one of that spin. The force constants are sensitive to that gap, and phonons may also scatter by exciting the electrons, which is left out."]}, "run_times": ["r²SCAN relaxation in VASP, 2 runs (80 to 160 atoms): 1,307 to 6,575 s each on 32 vCPUs (AMD EPYC, Intel Xeon).", "r²SCAN force constants in VASP, 8 runs (80 to 160 atoms): 1,315 to 26,303 s each on 32 vCPUs (AMD EPYC, Intel Xeon).", "the change in the force constants, and the supercell's stability, 4 runs: 2 to 4 s each on 4 vCPUs (AMD EPYC, Intel Xeon).", "the T-matrix, and the Boltzmann equation in phono3py, 3 runs: 306 to 348 s each on 16 vCPUs (AMD EPYC).", "the scattering's phase shifts, for any resonances, 3 runs: 87 to 117 s each on 16 vCPUs (Intel Xeon).", "HSE06 relaxation in VASP (80 atoms): 1,687 s on 32 vCPUs (Intel Xeon).", "HSE06 single point, with the orbitals' phases, in VASP (80 atoms): 866 s on 32 vCPUs (Intel Xeon).", "HSE06 force constants in VASP, 4 runs (80 atoms): 3,015 to 5,356 s each on 32 vCPUs (AMD EPYC).", "PBEsol relaxation in VASP (80 atoms): 516 s on 16 vCPUs (AMD EPYC).", "PBEsol force constants in VASP, 2 runs (80 atoms): 659 to 2,561 s each on 16 vCPUs (AMD EPYC)."]}